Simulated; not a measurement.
{"formula": "Ag2ZnSiO4", "space_group": "Pc", "property": "band gap", "method": {"name": "HSE06, without phonons or spin–orbit coupling, but for the values that name the coupling", "program": "dft", "known_error": "In our tests on 80 compounds of Cu or Ag, HSE06 missed the measured gap by 0.35 eV on average, and was usually too narrow."}, "notes": ["Coordinates of k are in the reciprocal axes of the conventional cell."], "structure": {"cell": {"a": 5.468, "b": 5.454, "c": 8.779, "beta": 127.53}, "sites": [["Ag", "2a", 0, 0.1992, 0], ["Ag", "2a", 0.2194, 0.2986, 0.7348], ["Zn", "2a", 0.4805, 0.1912, 0.4919], ["Si", "2a", 0.7337, 0.3117, 0.2436], ["O", "2a", 0.0643, 0.2892, 0.2812], ["O", "2a", 0.4735, 0.154, 0.0509], ["O", "2a", 0.6248, 0.4012, 0.7109], ["O", "2a", 0.7683, 0.2069, 0.4305]], "relaxed_in": "r²SCAN", "starting_structure": "a measured one from the Crystallography Open Database"}, "values": {"band_gap_eV": 2.24, "gap_type": "indirect", "valence_top_at": "zone-boundary point k = (0.5, 0, 0)", "conduction_bottom_at": "Γ", "least_direct_gap_eV": 2.33, "least_direct_gap_at": "Γ", "band_gap_with_spin_orbit_eV": 2.17}, "ground_state": {"method": "r²SCAN", "program": "dft", "energy_above_hull_meV_per_atom": 15, "band_gap_eV": 1.05, "magnetic_order": "none"}, "notes_on_the_results": {"notes": ["The gap with spin–orbit coupling is HSE06's, less the 0.07 eV that the coupling takes from the gap in r²SCAN on this structure."]}, "run_times": {"this_property": ["HSE06 single point with band energies (16 atoms, 72 k-points, bands at 3 k-points): 5.3 min on 16 vCPUs (Intel Xeon).", "r²SCAN+SOC single point with band energies (16 atoms, 54 k-points, with a search for the band edges): 5.3 min on 16 vCPUs (AMD EPYC).", "Together these used 2.8 vCPU-hours.", "Of these, the runs added for a study of the band edges with spin–orbit coupling used 84 vCPU-minutes."]}}